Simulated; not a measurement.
{"material": "amorphous SiO₂/largely crystalline HfO₂ with an oxide layer of 75% Sc and 25% Ga", "family": "dipole layers between amorphous silica and largely crystalline hafnia", "design": {"dopant": "Ga", "codopant": "Sc", "share": 75}, "added_cations_1e14_per_cm2": {"Ga": 1.81, "Sc": 5.44}, "method": "Learned potentials made this structure. NEP89 quenched the two films, and PET-MAD relaxed them, and then, with every mass set to 25 u, melted the middle of the stack at 5000 K, held it at 3200 K for 4.5 ps, cooled it to 1400 K in 9 ps and then to 100 K, and relaxed it. r²SCAN at 500 eV (PAW, Γ point, dipole correction) then relaxed it for up to 12 steps, towards 0.12 eV/Å. Atoms tagged 0 stayed where the potentials put them, and those tagged 2 moved as one body. The undoped stacks' and crystalline oxides' values were calculated beforehand in the DFT code, with the same PAW files. A threshold shift is the vacuum step of a blank, which is the same stack with a layer of HfO₂, less this stack's.", "check_against_measurements": "This method missed its check: for six elements, differences between mean shifts were 0.32 V off, where 0.25 was allowed and predicting no change gives 0.44. That supports a large change's direction, and not its size. The other quantities are unchecked. No measured shift was compared for Ga. Measured with Sc alone, in other stacks: −0.05 V for a whole film of its oxide, with fixed charge taken out (Adachi et al., ECS Transactions 11(4), 157, 2007).", "limits": "There is no silicon channel, gate metal or fixed charge, and the layer was put at the interface by hand. The potentials have no explicit long-range electrostatics. PET-MAD's energies favour large dipoles more than r²SCAN's do, so it probably exaggerates differences between layers. The slab's free faces can set its gap. The melt's height is fixed by an assumed volume for each oxide, which the added thickness mostly repeats.", "note": "This is one small glass. Its step scatters from glass to glass by 0.6 to 1.2 V, depending on the layer, so only the mean of many is a prediction. A state's shares are as the DFT code divides it among the atoms, and another division would give other shares.", "zero_of_the_shifts": "The blank only adds HfO₂ to HfO₂, which should shift nothing, yet its vacuum step lies 0.26 ± 0.05 V from that of the stack with no layer, for an unknown cause. So the zero of these shifts is unsure by about that much, and those from the blank were mostly more negative than the measured ones. This layer's mean shift is negative from the blank and positive from the stack with no layer, so the calculation doesn't show which way it moves a threshold.", "threshold_shift_of_all_cells_V": {"mean": -0.206, "standard_error": 0.065, "cells": 125, "mean_from_the_stack_with_no_layer": 0.062}, "r2SCAN": {"vacuum_step_hafnia_less_silica_eV": -1.746, "slab_gap_eV": 4.249, "highest_filled_state_shares": {"O": 0.94, "Si": 0.02, "Hf": 0.0, "Sc": 0.04, "Ga": 0.0}, "lowest_empty_state_shares": {"O": 0.36, "Si": 0.01, "Hf": 0.38, "Sc": 0.24, "Ga": 0.01}, "threshold_shift_V": 0.781, "largest_force_left_eV_per_angstrom": 0.065, "dopants": {"Ga": {"effective_coordination_number": 3.82, "oxygen_bond_angstrom": 1.858, "share_of_its_oxygens_on_Si": 0.5, "share_of_its_oxygens_on_Hf": 0.38}, "Sc": {"effective_coordination_number": 4.56, "oxygen_bond_angstrom": 2.069, "share_of_its_oxygens_on_Si": 0.43, "share_of_its_oxygens_on_Hf": 0.52}}, "Si_O_Si_bridges": 41, "oxygens_on_one_Si": 14, "O_O_bonds": 0}, "HSE06_on_that_structure": {"vacuum_step_hafnia_less_silica_eV": -1.855, "slab_gap_eV": 5.359}, "structure_from_the_learned_potentials": {"cell_angstrom": [10.5, 10.5, 29.0], "elements": "O Si Si Si O O O Si O O O O O O O Si O O Si Si O O Si O O Si O O Si O Si O Si O Si O O O Si O O O O O Si Si O O O Si O O O O Si O O Si O O O O O Si O Si O Si Si Si O O O O Hf O O O Hf Hf O Hf O Hf Hf O O Hf O O O O Hf O O O O Hf Hf O O O Hf O O Hf O O O O Hf O Hf Hf O O Hf Hf Hf O O O O O O O O O Hf O O Hf Hf Hf Hf O O O O Hf O O O O O Sc Sc O O Sc O Sc O O Ga O Sc O O O Sc O O Ga", "tags": "00010101100101010011101101110001011110000001000010010101011110101100010112121211111222221212111212222222112122211212121121221211112122121122211111111111111111111111", "positions_angstrom": [[7.743, 0.365, 5.776], [9.655, 6.299, 8.394], [7.18, 1.645, 6.651], [8.726, 7.277, 11.263], [1.966, 5.513, 5.978], [2.785, 3.862, 9.947], [10.245, 7.582, 7.609], [2.197, 9.254, 10.564], [3.621, 9.392, 11.383], [6.762, 8.245, 5.581], [7.498, 1.3, 8.229], [1.343, 0.042, 11.084], [8.402, 5.485, 7.744], [8.11, 0.582, 12.616], [0.429, 5.288, 8.316], [2.409, 3.428, 14.221], [3.124, 0.401, 7.002], [3.268, 7.054, 7.74], [1.701, 0.513, 14.736], [1.777, 3.847, 11.193], [7.213, 6.75, 11.503], [9.973, 4.476, 6.024], [5.674, 6.024, 11.385], [5.068, 6.662, 12.744], [5.882, 6.712, 7.569], [0.936, 6.753, 11.998], [8.943, 8.866, 11.345], [9.464, 0.78, 10.353], [1.796, 0.036, 7.872], [5.55, 1.588, 6.451], [4.544, 6.226, 8.327], [1.433, 7.868, 10.911], [3.195, 3.532, 8.418], [9.219, 6.718, 9.847], [9.698, 5.479, 16.372], [0.714, 2.642, 10.992], [6.022, 7.658, 19.821], [1.057, 1.199, 8.766], [6.973, 10.341, 8.778], [4.412, 6.795, 5.442], [4.245, 4.676, 7.944], [9.366, 8.758, 5.59], [4.045, 2.17, 8.527], [5.723, 4.415, 11.578], [7.913, 9.271, 6.17], [8.308, 4.665, 6.347], [7.144, 5.593, 5.543], [2.264, 9.379, 8.918], [2.634, 3.588, 12.579], [2.872, 6.86, 6.162], [5.365, 10.351, 8.42], [4.91, 6.387, 9.94], [7.734, 9.245, 7.819], [7.085, 10.21, 10.346], [6.051, 6.814, 5.957], [9.83, 6.777, 12.35], [7.751, 3.126, 6.321], [8.439, 10.391, 11.243], [1.473, 2.128, 14.493], [4.993, 0.954, 12.596], [0.342, 10.17, 14.861], [1.903, 3.441, 7.406], [1.782, 7.006, 13.316], [0.908, 4.65, 6.884], [1.109, 5.283, 11.34], [4.039, 10.146, 12.774], [0.64, 10.018, 6.901], [0.274, 8.526, 6.41], [4.538, 0.976, 7.569], [0.513, 1.19, 10.299], [1.712, 7.989, 5.772], [7.763, 8.867, 14.304], [8.71, 4.159, 19.592], [2.122, 5.798, 21.737], [9.839, 2.272, 19.34], [10.096, 2.303, 21.53], [8.682, 7.552, 19.353], [2.123, 9.299, 21.74], [4.647, 2.262, 19.497], [4.511, 5.807, 19.484], [5.962, 3.998, 19.892], [9.819, 5.822, 19.41], [9.34, 4.212, 15.457], [3.589, 9.298, 23.137], [6.253, 0.555, 22.035], [7.369, 2.306, 21.738], [4.841, 5.804, 21.553], [6.253, 7.553, 22.036], [6.036, 2.16, 18.022], [4.884, 0.552, 23.51], [3.44, 3.997, 19.741], [7.699, 4.055, 23.554], [9.866, 9.282, 19.311], [5.964, 5.809, 18.094], [0.751, 4.08, 19.852], [7.366, 9.304, 21.74], [0.344, 5.279, 17.594], [3.589, 2.297, 23.137], [8.846, 2.303, 23.118], [10.138, 7.553, 23.485], [7.698, 0.556, 23.553], [10.094, 5.802, 21.53], [3.588, 5.798, 23.135], [4.841, 9.303, 21.554], [0.75, 7.416, 19.706], [2.032, 0.569, 18.076], [2.441, 7.547, 23.554], [8.705, 0.439, 19.185], [2.441, 4.048, 23.553], [4.884, 7.549, 23.51], [1.009, 0.548, 22.018], [2.98, 5.77, 18.018], [2.209, 7.698, 18.109], [1.009, 4.048, 22.015], [3.389, 0.642, 19.56], [2.44, 0.548, 23.558], [7.15, 4.043, 18.204], [8.846, 5.802, 23.118], [2.05, 3.987, 18.252], [3.451, 2.54, 17.635], [10.139, 4.05, 23.486], [3.521, 7.615, 19.667], [10.136, 0.553, 23.486], [4.884, 4.052, 23.512], [0.832, 9.343, 17.915], [4.842, 2.305, 21.554], [5.9, 0.575, 20.009], [6.585, 3.818, 16.247], [4.753, 9.41, 19.513], [3.46, 9.326, 17.881], [2.124, 2.297, 21.74], [7.021, 7.602, 17.944], [1.008, 7.549, 22.016], [8.845, 9.302, 23.118], [7.453, 0.596, 17.493], [7.368, 5.803, 21.738], [1.893, 4.68, 15.108], [8.51, 2.478, 17.778], [7.699, 7.552, 23.552], [6.253, 4.054, 22.036], [10.094, 9.303, 21.53], [5.608, 0.535, 15.933], [0.665, 0.536, 19.849], [6.089, 9.465, 17.967], [5.84, 7.737, 16.07], [6.158, 7.643, 14.072], [9.421, 8.937, 15.364], [6.687, 2.53, 14.03], [2.582, 7.665, 16.104], [5.194, 2.986, 12.807], [8.44, 5.842, 17.412], [5.038, 2.462, 16.157], [10.252, 6.822, 15.584], [8.548, 9.123, 17.242], [7.996, 2.95, 15.34], [3.983, 3.131, 14.567], [4.489, 9.311, 16.095], [2.668, 10.468, 13.557], [4.963, 9.286, 13.881], [2.607, 0.367, 16.094], [6.827, 0.396, 14.046], [0.84, 2.26, 17.941], [8.166, 1.052, 15.646], [1.676, 6.532, 15.019]]}, "structure_after_r2SCAN": {"cell_angstrom": [10.5, 10.5, 29.0], "elements": "O Si Si Si O O O Si O O O O O O O Si O O Si Si O O Si O O Si O O Si O Si O Si O Si O O O Si O O O O O Si Si O O O Si O O O O Si O O Si O O O O O Si O Si O Si Si Si O O O O Hf O O O Hf Hf O Hf O Hf Hf O O Hf O O O O Hf O O O O Hf Hf O O O Hf O O Hf O O O O Hf O Hf Hf O O Hf Hf Hf O O O O O O O O O Hf O O Hf Hf Hf Hf O O O O Hf O O O O O Sc Sc O O Sc O Sc O O Ga O Sc O O O Sc O O Ga", "tags": "00010101100101010011101101110001011110000001000010010101011110101100010112121211111222221212111212222222112122211212121121221211112122121122211111111111111111111111", "positions_angstrom": [[7.743, 0.365, 5.776], [9.655, 6.299, 8.394], [7.18, 1.645, 6.651], [8.653, 7.253, 11.257], [1.966, 5.513, 5.978], [2.756, 3.848, 9.937], [10.245, 7.582, 7.609], [2.111, 9.224, 10.538], [3.538, 9.3, 11.339], [6.762, 8.245, 5.581], [7.498, 1.3, 8.229], [1.294, 0.033, 11.069], [8.402, 5.485, 7.744], [8.07, 0.574, 12.597], [0.429, 5.288, 8.316], [2.247, 3.384, 14.13], [3.124, 0.401, 7.002], [3.268, 7.054, 7.74], [1.527, 0.477, 14.597], [1.673, 3.849, 11.113], [7.138, 6.732, 11.531], [9.973, 4.476, 6.024], [5.62, 5.96, 11.352], [4.955, 6.534, 12.708], [5.882, 6.712, 7.569], [0.841, 6.724, 11.922], [8.883, 8.836, 11.368], [9.424, 0.726, 10.314], [1.796, 0.036, 7.872], [5.55, 1.588, 6.451], [4.544, 6.226, 8.327], [1.299, 7.861, 10.848], [3.195, 3.532, 8.418], [9.158, 6.72, 9.834], [9.472, 5.444, 16.225], [0.621, 2.639, 10.93], [5.758, 7.59, 19.674], [1.057, 1.199, 8.766], [6.973, 10.341, 8.778], [4.412, 6.795, 5.442], [4.245, 4.676, 7.944], [9.366, 8.758, 5.59], [4.045, 2.17, 8.527], [5.686, 4.352, 11.485], [7.913, 9.271, 6.17], [8.308, 4.665, 6.347], [7.144, 5.593, 5.543], [2.264, 9.379, 8.918], [2.502, 3.611, 12.512], [2.872, 6.86, 6.162], [5.365, 10.351, 8.42], [4.881, 6.389, 9.931], [7.734, 9.245, 7.819], [7.049, 10.185, 10.345], [6.051, 6.814, 5.957], [9.75, 6.732, 12.338], [7.751, 3.126, 6.321], [8.404, 10.366, 11.235], [1.295, 2.086, 14.34], [4.865, 0.907, 12.507], [0.174, 10.126, 14.687], [1.903, 3.441, 7.406], [1.725, 6.933, 13.224], [0.908, 4.65, 6.884], [0.986, 5.276, 11.218], [3.921, 10.1, 12.701], [0.64, 10.018, 6.901], [0.274, 8.526, 6.41], [4.538, 0.976, 7.569], [0.464, 1.17, 10.272], [1.712, 7.989, 5.772], [7.612, 8.846, 14.226], [8.439, 4.128, 19.455], [1.831, 5.74, 21.583], [9.601, 2.226, 19.192], [9.804, 2.245, 21.376], [8.422, 7.49, 19.219], [1.832, 9.24, 21.586], [4.382, 2.205, 19.346], [4.249, 5.743, 19.33], [5.684, 3.943, 19.741], [9.564, 5.77, 19.261], [9.098, 4.207, 15.28], [3.298, 9.239, 22.983], [5.962, 0.496, 21.882], [7.078, 2.247, 21.584], [4.55, 5.745, 21.399], [5.962, 7.494, 21.882], [5.811, 2.096, 17.902], [4.593, 0.493, 23.356], [3.164, 3.936, 19.603], [7.408, 3.996, 23.4], [9.597, 9.224, 19.139], [5.722, 5.744, 17.951], [0.485, 4.019, 19.698], [7.075, 9.246, 21.587], [0.095, 5.205, 17.447], [3.298, 2.239, 22.984], [8.555, 2.244, 22.964], [9.847, 7.495, 23.331], [7.406, 0.497, 23.399], [9.803, 5.744, 21.376], [3.297, 5.739, 22.981], [4.55, 9.245, 21.4], [0.487, 7.363, 19.554], [1.782, 0.499, 17.934], [2.15, 7.489, 23.4], [8.452, 0.392, 19.062], [2.15, 3.989, 23.399], [4.593, 7.491, 23.357], [0.718, 0.49, 21.864], [2.729, 5.715, 17.878], [1.968, 7.647, 17.972], [0.718, 3.989, 21.862], [3.129, 0.583, 19.413], [2.149, 0.489, 23.404], [6.902, 3.982, 18.069], [8.555, 5.743, 22.964], [1.806, 3.927, 18.096], [3.229, 2.498, 17.494], [9.848, 3.991, 23.332], [3.262, 7.558, 19.526], [9.845, 0.494, 23.332], [4.593, 3.993, 23.358], [0.583, 9.28, 17.748], [4.551, 2.246, 21.401], [5.634, 0.515, 19.856], [6.374, 3.738, 16.114], [4.504, 9.35, 19.359], [3.223, 9.268, 17.736], [1.832, 2.238, 21.586], [6.781, 7.533, 17.806], [0.717, 7.49, 21.862], [8.554, 9.244, 22.964], [7.226, 0.532, 17.363], [7.077, 5.745, 21.585], [1.716, 4.613, 15.042], [8.285, 2.431, 17.655], [7.408, 7.494, 23.398], [5.962, 3.995, 21.882], [9.803, 9.244, 21.376], [5.42, 0.465, 15.805], [0.404, 0.469, 19.694], [5.852, 9.398, 17.82], [5.663, 7.673, 15.936], [6.039, 7.593, 13.956], [9.263, 8.909, 15.266], [6.529, 2.485, 13.876], [2.388, 7.614, 15.982], [5.036, 2.958, 12.699], [8.207, 5.817, 17.243], [4.819, 2.368, 16.051], [10.071, 6.784, 15.463], [8.342, 9.088, 17.14], [7.793, 2.913, 15.193], [3.814, 3.066, 14.467], [4.308, 9.232, 15.97], [2.551, 10.422, 13.475], [4.841, 9.23, 13.783], [2.392, 0.344, 15.976], [6.673, 0.355, 13.92], [0.606, 2.196, 17.8], [7.96, 1.026, 15.539], [1.493, 6.461, 14.914]]}, "run_times": ["melt and quench of 2 cells with the learned potential PET-MAD, 64 runs (164 atoms): 4,152 to 5,146 s each on 4 vCPUs (AMD EPYC).", "r²SCAN relaxation, 127 runs (164 atoms): 97 to 1,127 s each on 16 vCPUs (AMD EPYC, Intel Xeon).", "HSE06 single point, 4 runs (164 atoms): 407 to 981 s each on 16 vCPUs (AMD EPYC, Intel Xeon)."]}